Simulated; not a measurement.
{"formula": "TiRuSi", "space_group": "Ima2", "property": "surface energy and work function", "of": {"face": "(1 0 1)", "terminations": ["RuSi, with TiRu at 0.42 Å beneath it as cut", "TiSi2, with Ti at 0.21 Å beneath it as cut"]}, "method": {"name": "r²SCAN on a slab", "program": "dft", "known_error": "In our r²SCAN tests, work functions were 0.2 eV too low on average and up to 0.7 (37 faces of 16 crystals), and five elements' mean surface energies within 21% of measurement; compounds' are untested."}, "notes": ["The surface stress is rough: in our test on one face of a metal, it went from 0.8 to 1.9 N/m with the mesh and the thickness.", "The cut breaks 16.9 Ti–Ru (2.71 to 3.23 Å), 13.1 Ti–Si (2.61 to 2.66 Å), 9.4 Ru–Si (2.40 to 2.46 Å), 5.6 Ru–Ru (2.83 to 3.03 Å) and 5.6 Ti–Ti (3.28 to 3.34 Å) bonds per nm², for the two new faces together.", "The slab's two sides differ, so its energy and stress are their means, and any pair of numbers is in the order of the terminations.", "The slab is bare and stoichiometric. A learned potential (PET-OMat) chose its cut and starting positions, from which r²SCAN relaxed it, with its middle held. A reconstruction may have been missed, and no other thickness was tried."], "caution": "The crystal's structure or ground state is in some doubt; see the notes after the results.", "structure": {"cell": {"a": 7.056, "b": 11.141, "c": 6.458}, "sites": [["Ti", "4b", 0.25, 0.004, 0], ["Ti", "4b", 0.25, 0.2238, 0.3526], ["Ti", "4b", 0.25, 0.6954, 0.8797], ["Ru", "4a", 0, 0, 0.3294], ["Ru", "8c", 0.035, 0.6263, 0.2071], ["Si", "4b", 0.25, 0.031, 0.5902], ["Si", "8c", 0.0072, 0.6675, 0.5786]], "relaxed_in": "r²SCAN", "starting_structure": "a measured one from the Crystallography Open Database", "slab": {"atoms": 54, "thickness_A": 14.3, "surface_cell": {"a": 7.34, "b": 7.34, "gamma": 98.7}}}, "values": {"mean_surface_energy_J_per_m2": 2.22, "work_function_eV": [4.69, 4.41], "mean_tensile_surface_stress_averaged_over_directions_N_per_m": 1.7, "outer_atoms_move_out_from_slab_middle_A": [{"Si": 0.1, "Ru": -0.26}, {"Ti": -0.31, "Si": -0.04}]}, "ground_state": {"method": "r²SCAN", "program": "dft", "energy_above_hull_meV_per_atom": 0, "magnetic_order": "none"}, "notes_on_the_results": {"notes": ["The remaining notes are on the crystal's structure and ground state.", "Learned potentials relaxed some other structures of this formula and put them higher, and DFT didn't calculate them, so one may still be lower."]}, "run_times": {"this_property": ["The learned potential PET-OMat, first guess at the structure, which DFT may not use (18 atoms): 11 s on 4 vCPUs (AMD EPYC).", "The learned potential PET-OMat, screening and relaxations of candidate slabs, 4 runs (at most 112 atoms): from 1.9 min (1 face) to 4.1 min (13 faces) on 16 vCPUs, summing to 11 min.", "r²SCAN relaxation in a fixed cell, 5 runs (cell with vacuum): from 48 s (36 atoms, 36 k-points, 6 steps) to 2.2 min (72 atoms, 18 k-points, 7 steps) on 16 vCPUs (AMD EPYC), summing to 7.5 min.", "r²SCAN single point, 7 runs: from 40 s (36 atoms, 64 k-points, cell with vacuum) to 4.0 min (36 atoms, 495 k-points) on 16 vCPUs (AMD EPYC), summing to 13 min.", "r²SCAN single point, 2 runs (18 atoms): 4.7 min (792 k-points) and 10 min (896 k-points) on 4 vCPUs (AMD EPYC).", "Together these used 9.4 vCPU-hours.", "These runs were for 5 cuts of its faces together."]}}